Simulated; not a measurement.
{"formula": "CuV2S4", "space_group": "Fd-3m", "property": "electric field gradients and quadrupole couplings", "method": {"name": "r²SCAN", "program": "dft", "known_error": "In our tests on 74 crystals, none a known magnet or with a U, 83 quadrupole couplings lay typically 10% from the measured ones, but small ones can be far off, and in four salts with nearly degenerate d orbitals Fe's Mössbauer splittings were mostly 1.6 to 3 times too large."}, "notes": ["The gradients are for atoms at rest. Vzz is the tensor's principal value of largest size. A coupling is the size of eQVzz/h, for the isotope's tabulated quadrupole moment Q (Stone, IAEA, INDC(NDS)-0833, 2021).", "The gradients are those of the magnetic state, whose order, uneven filling of the orbitals or slight distortion can give a site a gradient or an asymmetry that the structure's symmetry forbids. Where it makes a site's atoms differ, the largest is given. An NQR line leaves out the hyperfine field of that order, which would split it.", "The remaining notes are on the crystal's structure and ground state.", "A real form can lie above another if it is made at high pressure or temperature. DFT can also misrank two forms, as r²SCAN puts rutile above anatase, and hcp Co above bcc.", "Without a U, r²SCAN can turn an insulating sulfide or selenide with moments into a metal, as r²SCAN did GaV₄S₈ in our tests, though most such metals had no gap in HSE06 either.", "r²SCAN can give a metal moments that are too large, or that the real one lacks, and can choose the wrong order."], "caution": "Some of these results are doubtful; see the notes after them.", "values": {"sites": {"Cu": {"Vzz_1e21_V_per_m2": 0.0}, "V": {"Vzz_1e21_V_per_m2": -1.85, "asymmetry": 0.0, "Vzz_axis": "along ⟨111⟩", "isotope": "51V", "quadrupole_coupling_size_MHz": 2.32, "highest_NQR_line_MHz": 0.498}, "S": {"Vzz_1e21_V_per_m2": 0.34, "asymmetry": 0.0, "isotope": "33S", "quadrupole_coupling_size_MHz": 0.572, "highest_NQR_line_MHz": 0.286}}}, "structure": {"origin_choice": 2, "cell": {"a": 9.857}, "sites": [["Cu", "8a", 0.125, 0.125, 0.125], ["V", "16d", 0.5, 0.5, 0.5], ["S", "32e", 0.2557, 0.2557, 0.2557]], "relaxed_in": "r²SCAN", "starting_structure": "a calculated one from the Materials Project"}, "ground_state": {"method": "r²SCAN", "program": "dft", "energy_above_hull_meV_per_atom": 20, "magnetic_order": "ferromagnetic"}, "notes_on_the_results": {"notes": ["Among the atoms of V, Vzz lies along 4 different directions.", "By Löwdin's projections, V's d orbitals hold 3.64 electrons, and dxy + dx²−y² − (dxz + dyz)/2 − dz² is −0.18, with z along the axis of Vzz. These counts move charge from anions to cations, so they compare only between sites with like neighbours, and to about 0.03 electron. A positive imbalance makes Vzz more positive, but uneven p orbitals, which aren't counted, often outweigh it.", "At S, a coarser mesh of k-points may change the gradient by up to a quarter, or by 0.04 × 10²¹ V/m² where it is small.", "The remaining notes are on the crystal's structure and ground state.", "Another structure of this formula, one from the Materials Project in space group F-43m, lies 7 meV per atom below the crystal.", "The V ions lie on a symmetry axis and, by a rough count from the net moment, may have their d level partly filled, and no run started from a Jahn–Teller distortion that alternates from ion to ion. So r²SCAN could have missed a gap that needs such a distortion, or an order of the orbitals or charges."]}, "run_times": {"this_property": ["r²SCAN single point with electric field gradients (14 atoms, 9×9×9 k-mesh, spin-polarised): 18 s on 16 vCPUs (AMD EPYC).", "r²SCAN single point with electric field gradients (14 atoms, 7×7×7 k-mesh, spin-polarised): 38 s on 4 vCPUs (AMD EPYC).", "r²SCAN single point (14 atoms, 7×7×7 k-mesh, spin-polarised): 37 s on 4 vCPUs (AMD EPYC).", "Together these used 9.8 vCPU-minutes."]}}